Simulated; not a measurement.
{"formula": "Cu2MnSnSe3S", "space_group": "Cm", "property": "Mössbauer parameters", "of": {"nucleus": "119Sn"}, "method": {"name": "r²SCAN", "program": "dft", "known_error": "In our tests its isomer shifts missed 27 measured ones by 0.12 mm/s on average, and its splittings were typically a quarter off, and too large for tin(II)."}, "notes": ["The parameters are for atoms at rest. Velocities are for the γ ray of 23.87 keV. The splitting has the sign of eQVzz, for the excited level's tabulated quadrupole moment Q of −132 mb (Stone, IAEA, INDC(NDS)-0833, 2021).", "The hyperfine field rests on the calculated magnetic order, leaves out its orbital and dipolar parts, and isn't given as a value. At Sb in Pd₂MnSb it was 15% too large (Phys. Rev. C 13, OSTI 7362589).", "The isomer shift is against CaSnO₃ or SnO₂, from the density at the nucleus by a straight line that is fitted to the measured shifts of 27 sites. How well it ranks similar crystals hasn't been tested.", "Spin–orbit coupling is left out, which can move the gradients at and beside Sn. In our tests it moved some heavy elements' by next to nothing, and Bi's in Bi₂Se₃ by over half.", "The gradients are those of the magnetic state, whose order, uneven filling of the orbitals or slight distortion can give a site a gradient or an asymmetry that the structure's symmetry forbids.", "The remaining notes are on the crystal's structure and ground state.", "r²SCAN can choose the wrong magnetic order, or give one to a crystal that really has none."], "caution": "The crystal's structure or ground state is in some doubt; see the notes after the results.", "values": {"sites": {"Sn": {"isomer_shift_mm_per_s": 1.85, "quadrupole_splitting_mm_per_s": -0.15, "Vzz_1e21_V_per_m2": 1.83, "asymmetry": 0.18, "Vzz_axis": "towards a neighbouring S", "contact_hyperfine_field_T": null}}}, "structure": {"cell": {"a": 8.043, "b": 8.057, "c": 6.906, "beta": 125.44}, "sites": [["Cu", "4b", 0, 0.2359, 0], ["Mn", "2a", 0.4776, 0, 0.4737], ["Sn", "2a", 0.9967, 0, 0.4867], ["Se", "2a", 0.604, 0, 0.211], ["Se", "4b", 0.1295, 0.2557, 0.7594], ["S", "2a", 0.1092, 0, 0.2205]], "relaxed_in": "r²SCAN", "starting_structure": "a calculated one from the Open Quantum Materials Database"}, "ground_state": {"method": "r²SCAN", "program": "dft", "energy_above_hull_meV_per_atom": 30, "magnetic_order": "antiferromagnetic"}, "notes_on_the_results": {"notes": ["At Sn the calculation gives a contact hyperfine field of size 0.1 T.", "By Löwdin's projections, Sn's valence shell holds 1.32 s and 2.01 p electrons, of which the p orbital along the axis of Vzz holds 0.65 electrons, and the two across it 0.68 each on average. These counts move charge from anions to cations, so they compare only between sites with like neighbours, and to about 0.03 electron. In our tests an imbalance of under 0.2 electron followed the gradient poorly. In a few test crystals an s electron was worth about +3.6 mm/s of shift, and a p electron −0.4.", "The remaining notes are on the crystal's structure and ground state.", "Calculated moments can open a gap as narrow as this crystal's in one that is really a metal, as r²SCAN's do in TaSe₂, though a real gap may also be wider."]}, "run_times": {"this_property": ["r²SCAN single point with electric field gradients (16 atoms, 252 k-points, spin-polarised): 3.8 min on 16 vCPUs (AMD EPYC).", "r²SCAN single point (16 atoms, 252 k-points, spin-polarised): 5.1 min on 16 vCPUs (AMD EPYC).", "Together these used 2.4 vCPU-hours."]}}